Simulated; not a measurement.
{"formula": "ZnAl2Te2Se2", "space_group": "P1", "property": "relaxed structure and formation energy", "method": {"name": "r²SCAN+rVV10", "program": "dft", "known_error": "On compounds with a large volume per atom in our tests, it missed measured formation enthalpies by 0.06 eV per atom and volumes by 1.7% on average. Its competing phases and elements may have used any of our builds. Put on one zero, their energies agreed within 0.13 meV per atom in nine of ten, but about one magnetic run in fifty ended in another state."}, "notes": ["A learned potential took the relaxation's first steps, and DFT finished it. No distortion of lower symmetry was looked for, except any that an order of spins or orbitals brings, so the crystal may be unstable against one.", "The values with spin–orbit coupling rest on a further run, with no atom moved. All the others leave it out.", "The hull is built from a list of measured and predicted phases of these elements, in the same method. Most of those were relaxed by a learned potential and then loosely by DFT, which in a few left the potential's cell as it was.", "A label such as Al1 counts that element's sites, in the structure's order.", "The formation energy is relative to hcp Zn, fcc Al, trigonal Te and trigonal Se.", "Our list of phases has no other structure of this formula, so none was compared.", "The gap in r²SCAN+rVV10 is typically 20 to 30% too narrow, by our tests.", "With spin–orbit coupling a gap in r²SCAN+rVV10 is usually too narrow, so it needn't be nearer the real one than the gap without."], "values": {"formation_energy_eV_per_atom": -0.747, "energy_above_hull_meV_per_atom": 17, "cohesive_energy_eV_per_atom": 3.55, "band_gap_eV": 2.36, "gap_is_direct": false, "least_direct_gap_eV": 2.38, "density_g_per_cm3": 4.67, "volume_Å3_per_atom": 27.06, "magnetic_order": "none", "formation_energy_with_spin_orbit_eV_per_atom": -0.741, "band_gap_with_spin_orbit_eV": 2.24, "least_direct_gap_with_spin_orbit_eV": 2.24, "dimensions_of_bonding": 3, "is_polar": true, "nearest_neighbours_Å": {"Al–Se": 2.41, "Zn–Se": 2.48, "Al–Te": 2.61}, "neighbours": {"Zn": "2 Se at 2.48 Å and 2 Te at 2.63 and 2.64 Å [ZnSe₂Te₂ tetrahedron]", "Al1 and Al2": "2 Se at 2.41 Å and 2 Te at 2.61 to 2.62 Å [AlSe₂Te₂ tetrahedron, angles 102 to 115°]", "Te1 and Te2": "2 Al at 2.61 to 2.62 Å and 1 Zn at 2.63 to 2.64 Å", "Se1 and Se2": "2 Al at 2.41 Å and 1 Zn at 2.48 Å"}, "shortest_distances_of_other_pairs_Å": {"Zn–Al": 3.92, "Al–Al": 3.92}, "lowest_mixture_of_other_formulas": [{"formula": "ZnAl2Se4", "space_group": "I-4", "share_of_atoms": 0.5, "formation_energy_eV_per_atom": -0.976, "structure_is_from": "the Materials Project"}, {"formula": "ZnAl2Te4", "space_group": "I-4", "share_of_atoms": 0.5, "formation_energy_eV_per_atom": -0.552, "structure_is_from": "the Materials Project"}], "energy_above_that_mixture_meV_per_atom": 17}, "structure": {"cell": {"a": 5.733, "b": 5.808, "c": 6.93, "alpha": 113.56, "beta": 114.03, "gamma": 90.07}, "sites": [["Zn", "1a", 0, 0, 0], ["Al", "1a", 0.502, 0.4652, 0.0053], ["Al", "1a", 0.726, 0.2356, 0.5032], ["Te", "1a", 0.1307, 0.6093, 0.7305], ["Te", "1a", 0.8967, 0.8536, 0.275], ["Se", "1a", 0.3724, 0.3689, 0.259], ["Se", "1a", 0.6094, 0.1067, 0.7481]], "relaxed_in": "r²SCAN+rVV10", "before_relaxation": {"source": "a calculated one from the Open Quantum Materials Database", "space_group": "P1", "cell": {"a": 5.831, "b": 5.863, "c": 7.003, "alpha": 113.57, "beta": 114.27, "gamma": 90.04}, "sites": [["Zn", "1a", 0, 0, 0], ["Al", "1a", 0.5009, 0.4621, 0.0012], ["Al", "1a", 0.7286, 0.2342, 0.5009], ["Te", "1a", 0.1317, 0.6091, 0.727], ["Te", "1a", 0.8977, 0.8497, 0.2746], ["Se", "1a", 0.3747, 0.3706, 0.2585], ["Se", "1a", 0.6077, 0.1035, 0.7428]]}}, "notes_on_the_results": {"notes": ["Through its 2 Te and 2 Se, Zn shares corners with 8 Al. Through its 2 Te and 2 Se, each Al shares corners with 4 Zn and 4 Al (Al–Se/Te–Al 106 to 109°).", "No moments survive from a start with parallel spins.", "The band gap is indirect, from a point near k = (−0.01, 0.23, 0.11) to Γ. The least direct gap lies at Γ. Here k is in the reciprocal axes of the conventional cell."]}, "run_times": {"relaxation_and_ground_state": ["The learned potential PET-MAD, first guess at the structure, which DFT may not use (7 atoms): 14 s on 4 vCPUs (AMD EPYC).", "r²SCAN+rVV10 single point, 2 runs (7 atoms): 11 s (36 k-points) and 27 s (4×4×4 k-mesh, spin-polarised) on 4 vCPUs (AMD EPYC).", "r²SCAN+rVV10 single point (7 atoms, 240 k-points): 12 s on 16 vCPUs (AMD EPYC).", "r²SCAN+rVV10 relaxation (7 atoms, 4×4×4 k-mesh, 5 steps): 11 s on 16 vCPUs (AMD EPYC).", "r²SCAN+rVV10 single point with band energies (7 atoms, 4×4×4 k-mesh, bands at 196 k-points): 15 s on 16 vCPUs (AMD EPYC).", "r²SCAN+rVV10 single point with band energies, 2 runs (7 atoms, 4×4×4 k-mesh): 17 s (bands at 15 k-points) and 24 s (bands at 52 k-points) on 4 vCPUs (AMD EPYC).", "r²SCAN+rVV10+SOC single point with band energies, 2 runs (7 atoms, 36 k-points): 14 s (with a search for the band edges over many further k-points) and 15 s (bands at 10 k-points) on 16 vCPUs (AMD EPYC).", "Together these used 24 vCPU-minutes."]}}